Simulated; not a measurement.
{"formula": "TeO2", "space_group": "C2/c", "property": "electronic permittivity and Born charges", "method": {"name": "HSE06 perturbation theory, with the ions held, on the structure from r²SCAN+rVV10", "program": "dft", "known_error": "In our tests of HSE06 on 19 crystals without moments, the electronic permittivity was typically 2% from the measured one, and at worst 35% too low."}, "notes": ["The indices and the reflectance, at normal incidence, hold well below the gap and above the vibrations, and the polarisability is by Clausius and Mossotti's relation. A single permittivity is a mean over directions, and the single index and the reflectance follow from the mean electronic permittivity. The principal indices are listed lowest first, and the birefringence is their spread.", "Tensors have x along a and y in the plane of a and b, and a Born tensor is that of the atom at its site's listed position, with a row for each direction of the field.", "The structure's stability wasn't tested in HSE06.", "The values leave out spin–orbit coupling.", "The remaining notes are on the crystal's structure and ground state.", "The gap in r²SCAN+rVV10 is typically 20 to 30% too narrow, by our tests."], "values": {"electronic_permittivity": 4.28, "refractive_index": 2.07, "principal_refractive_indices": [1.869, 2.064, 2.253], "birefringence": 0.384, "reflectance_below_the_gap": 0.121, "electronic_polarisability_Å3_per_formula_unit": 5.73, "electronic_permittivity_tensor": [[4.26, 0, 0.04], [0, 3.49, 0], [0.04, 0, 5.08]], "born_charges_e": [{"site": "Te", "mean": 4.24, "tensor": [[4.03, 0, 0.23], [0, 3.02, 0], [0.13, 0, 5.66]]}, {"site": "O", "mean": -2.12, "tensor": [[-2.02, -0.87, -0.11], [-0.61, -1.51, 0.27], [-0.06, 1.21, -2.83]]}]}, "measured": ["Measured on TeO2 (alpha, tetragonal paratellurite, P41212): electronic permittivity 5.38 (single crystal, along c, 300 K, FT-IR reflectance).", "Measured on TeO2 (P41212): refractive index 2.37 (single crystal).", "Measured on TeO2 (P41212): refractive index 2.35.", "Measured on TeO2 (phase not stated): refractive index 2.35 (visible).", "Measured on TeO2 (tellurite, Pbca): size of the birefringence 0.35 (single crystal, at 671 nm)."], "structure": {"cell": {"a": 7.236, "b": 4.925, "c": 5.256, "beta": 101}, "sites": [["Te", "4e", 0, 0.1785, 0.25], ["O", "8f", 0.1559, 0.0791, 0.6155]], "relaxed_in": "r²SCAN+rVV10", "starting_structure": "a calculated one from the Alexandria database"}, "ground_state": {"method": "r²SCAN+rVV10", "program": "dft", "energy_above_hull_meV_per_atom": 11, "magnetic_order": "none"}, "notes_on_the_results": {"notes": ["The remaining notes are on the crystal's structure and ground state.", "The crystal lies 11 meV per atom above another structure of this formula, a measured one (COD 1530871) in space group P4_32_12, whose strongest bonds, judged by their lengths, form a three-dimensional network."]}, "run_times": {"this_property": ["HSE06 single point (6 atoms, 36 k-points): 6 s on 16 vCPUs (AMD EPYC).", "HSE06 DFPT permittivity and Born charges with their ground state (6 atoms, 36 k-points, 360-point k-mesh for the field's response in a reduced basis, 576-point k-mesh for the sum of the electric susceptibility, 3×3×3 k-mesh for the exact exchange in that response): 13 min on 16 vCPUs (AMD EPYC).", "Together these used 3.5 vCPU-hours."]}}